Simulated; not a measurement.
{"formula": "Cu3Sn", "space_group": "P6_3/mmc", "property": "dilute substitutional solute", "of": {"solute": "Ti"}, "method": {"name": "r²SCAN supercell, relaxed in a fixed cell and corrected for its strain", "program": "dft", "known_error": "In pure non-magnetic metals, plain r²SCAN missed 22 measured heats of solution by 0.13 eV on average and up to 0.5, 32 changes of volume by 0.6 Å³ and up to 3.8, with transition metals' the worst, and 18 bindings with a vacancy by 0.07 eV and up to 0.2, and all three heats at saturation were 0.3 to 0.7 eV too high; no compound was checked."}, "notes": ["One atom of Ti took the place of one of Cu or Sn in a supercell of 48 atoms that repeats every 9.5 Å, and the atoms were relaxed in the fixed cell. Each of two unlike sites was calculated.", "The values leave out spin–orbit coupling.", "The remaining notes are on the crystal's structure and ground state.", "r²SCAN puts grey tin, the reference for Sn, about 0.1 eV per atom too far below white tin, the metal (against the real difference in Mehl et al., arXiv:2010.07168). So a metal's formation energy can be about 0.1 eV too high for each Sn atom, as our fit to measured intermetallics also finds, with a wide scatter. That changes its energy above the hull only where elemental Sn is a competing phase."], "structure": {"cell": {"a": 5.512, "c": 4.27}, "sites": [["Cu", "6h", 0.8446, 0.6892, 0.25], ["Sn", "2c", "1/3", "2/3", 0.25]], "relaxed_in": "r²SCAN", "starting_structure": "a calculated one from the Materials Project"}, "values": {"replaces": "Cu", "heat_of_solution_from_its_element_eV": -0.08, "chemical_potential_of_the_replaced_atom_for_that_heat_from_its_element_eV": 0.0, "heat_of_solution_at_saturation_eV": 0.67, "change_of_volume_Å3_per_solute_atom": 6.1}, "ground_state": {"method": "r²SCAN", "program": "dft", "energy_above_hull_meV_per_atom": 26, "magnetic_order": "none"}, "notes_on_the_results": {"notes": ["Its heat of solution on Cu is −0.08 eV, counted from ω-Ti (space group P6/mmm, lower in r²SCAN than its usual form), so dissolving it gives off heat. By these energies the host lies above a mixture of other phases, and so can't grow in equilibrium. The conditions that those would set stand in for its growth, with a chemical potential, counted from the element at 0 K, of 0.00 eV for Cu. The heat would be 0.24 eV on Sn. At saturation the heat on Cu is 0.67 eV, with chemical potentials, counted from the elements at 0 K, of −0.76 eV for Ti and 0.00 eV for Cu, in equilibrium with elemental Cu, elemental Sn and solid Ti₂Sn₃ from the Materials Project. The higher the heat at saturation, the less dissolves. The host lies 26 meV per atom above its competing phases of other formulas, and is taken as level with them for the chemical potentials, which is a convention: setting them by the host and some of those phases could move a heat by many times that much.", "With the Ti on Cu, relaxing moves the nearest atoms: 8 Cu by 0.03 Å outwards on average; 4 Sn by 0.07 Å outwards on average. The Ti ends 0.05 Å off the site, and as nearest neighbours has 8 Cu at 2.66 to 2.86 Å and 4 Sn at 2.78 to 2.81 Å. By the cell's stress and the host's bulk modulus, each atom of Ti would swell the crystal by 6.1 Å³, or 44% of a mean atom's volume. For the fixed cell's strain, 0.01 eV has been taken off its energy there. The Ti has next to no moment.", "On Sn the Ti would change the volume by −5.2 Å³, and has 12 Cu at 2.68 Å.", "No site between the atoms was calculated. Each cell was relaxed again after the Ti had been pushed 0.3 Å off its place, so that no symmetry could hold it. That gained no more than 0.02 eV. A lower form may still have been missed. Zero-point motion and the entropy of vibrations are left out."]}, "run_times": {"this_property": ["Choice of a supercell: 2 s on 16 vCPUs (Intel Xeon).", "r²SCAN single point, 3 runs (8 atoms, 1,296 k-points): 19 to 21 s each on 4 vCPUs (AMD EPYC), summing to 59 s.", "r²SCAN single point, 4 runs (48 atoms): from 61 s (3×3×3 k-mesh, spin-polarised) to 4.6 min (6×6×6 k-mesh) on 16 vCPUs (AMD EPYC), summing to 9.8 min.", "r²SCAN relaxation in a fixed cell, 6 runs (48 atoms, 3×3×3 k-mesh): from 32 s (4 steps) to 2.0 min (5 steps) on 16 vCPUs (AMD EPYC), summing to 6.7 min.", "Together these used 4.5 vCPU-hours.", "Its runs, timed or not, include those on the perfect crystal, but not any shared ones behind its elements' energies and its competing phases."]}}